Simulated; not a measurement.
{"series": "W((CH3)3CN)2(N(CH3)2)* → W((CH3)3CN)2* + N(CH3)2*, on the clean faces of conductors", "what_changes": "the face", "about": "These values are gathered from the members' own records, and the series may have further members that aren't given here. A pair of members is compared in the methods that have both. The methods disagree on it if two put it in opposite orders, each by more than any stated margin, and it's otherwise too close to tell if one is within that margin. Signs are counted likewise. A percentage is null where the mean size is within the margin. Agreement between methods doesn't show that they're right.", "quantities": [{"quantity": "the reaction's energy, in eV", "methods_and_checks": ["Plane-wave PAW DFT. rev-vdW-DF2 made the structures and vibrations, from starts that learned potentials proposed, and r²SCAN+rVV10, optB88-vdW and RPBE are single points on those structures. optB88-vdW is close kin to rev-vdW-DF2, so their agreement shows little, and RPBE has no dispersion, so it binds large fragments too weakly. A star marks what is adsorbed. Each fragment is alone in its cell on a clean face, where a film that grows is crowded and rough. Energies are electronic, with no zero-point energy unless they say so. Against 9 binding energies of H, O and small molecules on Ru, Rh and Ir, derived from measurements, the mean absolute error was 0.33 eV (29% of the mean size) in rev-vdW-DF2, 0.49 (43%) in r²SCAN+rVV10, 0.33 (29%) in optB88-vdW and 0.29 (25%) in RPBE. In rev-vdW-DF2, all of them were too strong. RPBE's error is mostly that of NH₃ and two alkanes, which it binds too weakly or not at all. In rev-vdW-DF2, 7 differences between them of over 0.2 eV (0.61 on average) were 25% off, and 100% had the right sign. So rev-vdW-DF2 missed our pass mark (0.2 eV and 25%, with differences under 50% off and 85% right in sign). Trends between faces are barely tested. No measured case had a halogen, a precursor or a large ligand, or was on Mo or a compound. In all 26 whole reactions that were checked against tabulated enthalpies (of metal halides, carbonyls and RuO₄), all four methods put the way from the gaseous precursor to the film too far uphill, by a mean 1.6 to 1.9 eV a molecule (47% to 57% of the mean size). Their spread doesn't show this error, and how it's shared among the steps is unknown."], "members": [{"member": "W(110)", "rev-vdW-DF2": -0.44, "r²SCAN+rVV10": -0.4, "optB88-vdW": -0.46, "RPBE": -0.55}, {"member": "tetragonal WSi₂(112)", "rev-vdW-DF2": -0.6, "r²SCAN+rVV10": -0.65, "optB88-vdW": -0.68, "RPBE": -1.02}], "agreement": {"margin": 0.05, "all methods but RPBE": {"on_each_member's_sign": {"agree": 2, "disagree": 0}, "on_each_pair's_order": {"agree": 1, "disagree": 0}}, "all methods": {"on_each_member's_sign": {"agree": 2, "disagree": 0}, "on_each_pair's_order": {"agree": 1, "disagree": 0}}, "r²SCAN+rVV10 against rev-vdW-DF2": {"on_each_member's_sign": {"agree": 2, "disagree": 0}, "on_each_pair's_order": {"agree": 1, "disagree": 0}, "mean_difference": -0.005, "mean_absolute_difference_as_percent_of_the_mean_size": 8.7, "mean_absolute_difference_in_changes_between_members_as_percent_of_their_mean_size": 56.3}, "optB88-vdW against rev-vdW-DF2": {"on_each_member's_sign": {"agree": 2, "disagree": 0}, "on_each_pair's_order": {"agree": 1, "disagree": 0}, "mean_difference": -0.05, "mean_absolute_difference_as_percent_of_the_mean_size": 9.6, "mean_absolute_difference_in_changes_between_members_as_percent_of_their_mean_size": 37.5}, "RPBE against rev-vdW-DF2": {"on_each_member's_sign": {"agree": 2, "disagree": 0}, "on_each_pair's_order": {"agree": 1, "disagree": 0}, "mean_difference": -0.265, "mean_absolute_difference_as_percent_of_the_mean_size": 51.0, "mean_absolute_difference_in_changes_between_members_as_percent_of_their_mean_size": 193.8}}}, {"quantity": "the barrier, as the rise from the reactants to the highest of them, the top and the products, in eV", "methods_and_checks": ["Plane-wave PAW DFT. rev-vdW-DF2 made the structures and vibrations, from starts that learned potentials proposed, and r²SCAN+rVV10, optB88-vdW and RPBE are single points on those structures. optB88-vdW is close kin to rev-vdW-DF2, so their agreement shows little, and RPBE has no dispersion, so it binds large fragments too weakly. A star marks what is adsorbed. Each fragment is alone in its cell on a clean face, where a film that grows is crowded and rough. Energies are electronic, with no zero-point energy unless they say so. Against 15 barriers of small molecules on Ru, Rh, Ir and NiAl, derived from measurements (three are those of functionals that match molecular beams, one of them RPBE), the mean absolute error was 0.41 eV (46% of the mean size) in rev-vdW-DF2, 0.50 (55%) in r²SCAN+rVV10, 0.35 (39%) in optB88-vdW and 0.16 (18%) in RPBE. On average rev-vdW-DF2 put the 7 from the gas 0.56 eV (77%) too low, the 5 splittings on the surface 0.29 eV (31%) too low and the 3 recombinations 0.28 eV (22%) too high. In rev-vdW-DF2, 29 differences between them of over 0.2 eV (0.87 on average) were 58% off, and 86% had the right sign. So rev-vdW-DF2 missed our pass mark (0.2 eV and 25%, with differences under 50% off and 85% right in sign). RPBE met it. Trends between faces are barely tested. No measured case had a halogen, a precursor or a large ligand, or was on Mo or a silicide. In all 26 whole reactions that were checked against tabulated enthalpies (of metal halides, carbonyls and RuO₄), all four methods put the way from the gaseous precursor to the film too far uphill, by a mean 1.6 to 1.9 eV a molecule (47% to 57% of the mean size). Their spread doesn't show this error, and how it's shared among the steps is unknown."], "members": [{"member": "W(110)", "rev-vdW-DF2": 0.96, "r²SCAN+rVV10": 1.01, "optB88-vdW": 1.0, "RPBE": 1.39}, {"member": "tetragonal WSi₂(112)", "rev-vdW-DF2": 0.32, "r²SCAN+rVV10": 0.4, "optB88-vdW": 0.31, "RPBE": 0.16}], "agreement": {"margin": 0.05, "all methods but RPBE": {"on_each_member's_sign": {"agree": 2, "disagree": 0}, "on_each_pair's_order": {"agree": 1, "disagree": 0}}, "all methods": {"on_each_member's_sign": {"agree": 2, "disagree": 0}, "on_each_pair's_order": {"agree": 1, "disagree": 0}}, "r²SCAN+rVV10 against rev-vdW-DF2": {"on_each_member's_sign": {"agree": 2, "disagree": 0}, "on_each_pair's_order": {"agree": 1, "disagree": 0}, "mean_difference": 0.065, "mean_absolute_difference_as_percent_of_the_mean_size": 10.2, "mean_absolute_difference_in_changes_between_members_as_percent_of_their_mean_size": 4.7}, "optB88-vdW against rev-vdW-DF2": {"on_each_member's_sign": {"agree": 2, "disagree": 0}, "on_each_pair's_order": {"agree": 1, "disagree": 0}, "mean_difference": 0.015, "mean_absolute_difference_as_percent_of_the_mean_size": 3.9, "mean_absolute_difference_in_changes_between_members_as_percent_of_their_mean_size": 7.8}, "RPBE against rev-vdW-DF2": {"on_each_member's_sign": {"agree": 2, "disagree": 0}, "on_each_pair's_order": {"agree": 1, "disagree": 0}, "mean_difference": 0.135, "mean_absolute_difference_as_percent_of_the_mean_size": 46.1, "mean_absolute_difference_in_changes_between_members_as_percent_of_their_mean_size": 92.2}}}]}